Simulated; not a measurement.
{"step": "AlH3(N(CH3)3)* → AlH2(N(CH3)3)* + H*", "covered_by": "N(CH3)2*, 5 in the cell, or 3.7 a nm²", "face": "γ-TiAl(110)", "about": "Part of a network of reactions for the thermal atomic layer deposition of TiAl on itself. The slab was cut from the crystal at rev-vdW-DF2's lattice (a = 2.808, c = 4.064 Å), and is 8.4 Å thick, with its lowest 57% of atoms held and Al outermost. Its indices are those of the usual four-atom cell, whose a is √2 times that one. In rev-vdW-DF2 it had the lowest surface energy, by only 1 to 3%, of 8 endings of 5 low-index faces that aren't polar, each in its smallest cell, at chemical potentials midway between those of the film's equilibria with its two neighbouring solids. In rev-vdW-DF2's tests of this slab with Cl, CO and an adatom, a finer k-mesh than the energies' moved an energy of adsorption by up to 0.02 eV (1.3%), a wider cell (where the site was the same) by 0.02 eV (1.4%), and more held layers by 0.09 eV (6.0%), where the percentages are of those energies' mean size. The film is taken to be this form of the crystal, though it may grow in another, or be amorphous. The clean slab has no moment in rev-vdW-DF2, but r²SCAN+rVV10 has a magnetic state that is 5 meV an atom lower, which isn't used.", "method": "Plane-wave PAW DFT in our DFT code. rev-vdW-DF2 made the structures and vibrations, from starts that learned potentials proposed, and r²SCAN+rVV10, optB88-vdW and RPBE are single points on those structures. optB88-vdW is close kin to rev-vdW-DF2, so their agreement shows little. RPBE has no dispersion, so it binds large fragments too weakly, to the slab and to each other. A star marks what is adsorbed. Energies are electronic, with no zero-point energy unless they say so. PET-MAD ran with D3 dispersion. The slab is Al48Ti36, with its lowest 48 atoms held, in a cell of 1.37 nm² by 27.5 Å, with a dipole correction. Its k-mesh is 2×2 shifted for structures and 3×3 for energies, which are extrapolated from a Gaussian smearing of 0.2 eV. Each energy had a search for lower electronic states. rev-vdW-DF2's also tested for a magnet, and the other methods have spin only where it found one. In a bond or a structure the slab's atoms are marked (s) and the layer's (l), and z is from the slab's highest atom under the layer alone. Atoms count as bonded within 1.22 times the sum of their covalent radii plus 0.1 Å, and hollows of different stacking aren't told apart. Wavenumbers are with the slab held still, so by the reduced mass the stretch of a bond to one of its atoms is too low, by up to about half where that atom is much the lighter. The layer is held still too, so the stretch of a heavy atom's bond to one of its light atoms can be several times too low. The layer's copies are spectators, and whatever the equation names is added to them. Every structure has that same count, which stay whole on the slab but are arranged anew, and its energy is taken against the layer alone, as its own search arranged it, which needn't be the lowest way. What is added can squeeze the spectators into the rest of a small cell, which can cost more than on a wide face at this coverage. Only a metal atom that is added, bare or in a complex, may bond to spectators, and not if one of its ligands is their like. Any other bond to one counts as another species, and so as another step. Whether such a layer would form, or last at a process's temperature, isn't tested here. Each reactant and product is at its lowest found, in a cell of its own with the whole layer. But AlH3(N(CH3)3)* was sought by landing the free molecule, so a lower form may lie behind a barrier. A path may pass through such a form, and the values still count from the given one.", "the_layer_alone_in_rev-vdW-DF2": {"copies_by_their_bonds": {"N to 2 Al": 4, "N to 1 Al": 1}}, "search": "The learned potential PET-MAD began 18 scans and 40 guesses with the bonds half made, tried tops in 80 further arrangements of the spectators, and refined the lowest. DFT tried 2 of its lowest paths, and a lower one may exist. Moves between sites, of the spectators too, are taken to be faster than the step.", "known_errors": ["Against 15 barriers of small molecules on Ru, Rh, Ir and NiAl, derived from measurements (three are those of functionals that match molecular beams, one of them RPBE), the mean absolute error was 0.41 eV (46% of the mean size) in rev-vdW-DF2, 0.50 (55%) in r²SCAN+rVV10, 0.35 (39%) in optB88-vdW and 0.16 (18%) in RPBE. On average rev-vdW-DF2 put the 7 from the gas 0.56 eV (77%) too low, the 5 splittings on the surface 0.29 eV (31%) too low and the 3 recombinations 0.28 eV (22%) too high. In rev-vdW-DF2, 29 differences between them of over 0.2 eV (0.87 on average) were 58% off, and 86% had the right sign. So rev-vdW-DF2 missed our pass mark (0.2 eV and 25%, with differences under 50% off and 85% right in sign). RPBE met it. Trends between faces are barely tested. No measured case had a halogen, a precursor or a large ligand, or was on Mo or a silicide.", "In all 26 whole reactions that were checked against tabulated enthalpies (of metal halides, carbonyls and RuO₄), all four methods put the way from the gaseous precursor to the film too far uphill, by a mean 1.6 to 1.9 eV a molecule (47% to 57% of the mean size). Their spread doesn't show this error, and how it's shared among the steps is unknown.", "That check is of clean faces. Among spectators only two values were checked, water's binding among O on Ru and CO's barrier to burning among O on Rh (with 0.44 of a layer, against the measured 0.5), and the mean absolute error was 0.18 eV (20% of the mean size) in rev-vdW-DF2, 0.33 (37%) in r²SCAN+rVV10, 0.18 (21%) in optB88-vdW and 0.27 (30%) in RPBE. These are too few for a pass.", "A lower arrangement may exist. A fragment that is no step's reactant has seldom had such a start.", "Of 161 random states and tops on covered faces, a search twice as long from another seed found one lower by over 0.1 eV for 29 (18%), by 1.12 eV at most, and only a higher one for 25. It found one for 1 of the 2 that had none.", "In 14 random cases with no spin in the narrower cells, VASP's r²SCAN+rVV10 gave the saddles' heights over their two ends within 0.008 eV of this program's on average (1.0% of their mean size), and 0.04 eV at worst."], "outcome": "The top is a saddle that was converged on DFT's forces, with a negative curvature along its mode. DFT relaxations from its two sides gave the structures before and after it. Those could stop at 0.05 eV/Å, so either may be a shelf and no true minimum.", "top_above_the_reactants_eV": {"covered": {"rev-vdW-DF2": 0.03, "r²SCAN+rVV10": 0.05, "optB88-vdW": 0.03, "RPBE": 0.04, "range": "0.02 eV, of values near zero (0.02 eV without RPBE)"}, "clean": {"rev-vdW-DF2": 0.22, "r²SCAN+rVV10": 0.23, "optB88-vdW": 0.28, "RPBE": 0.3}}, "top_above_the_free_molecule_eV": {"covered": {"rev-vdW-DF2": -1.27, "r²SCAN+rVV10": -1.55, "optB88-vdW": -1.27, "RPBE": 0.3, "range": "1.85 eV, 169% of their mean size (0.28 eV without RPBE)", "signs": "differ, but only by RPBE's"}, "clean": {"rev-vdW-DF2": -1.68, "r²SCAN+rVV10": -1.94, "optB88-vdW": -1.55, "RPBE": -0.74}}, "rise_of_the_top_from_the_clean_face_eV": {"rev-vdW-DF2": 0.41, "r²SCAN+rVV10": 0.39, "optB88-vdW": 0.28, "RPBE": 1.04, "range": "0.76 eV, 143% of their mean size (0.13 eV without RPBE)", "signs": "agree"}, "entrance": "PET-MAD pressed the molecule through the layer onto the slab and lifted it off in several ways, and DFT relaxed only the highest point of the lowest one or two, with the height of its centre held and springs that keep its bonds from stretching far, which can raise it. A point whose layer then moved by over 0.8 Å is passed over, so the easiest way in may be lower. It lay 5.0 Å from the slab, and at -0.27 eV against the free molecule in rev-vdW-DF2. So no clear barrier over the gas was seen, but the potential may hide one further in.", "rates": {"about": "By transition-state theory, at kT/h over the highest in free energy of the top and the two sides, with no tunnelling, diffusion or count of equivalent paths. Where two fragments meet, a constant is per site, and is to be multiplied by both coverages. The adsorbate's atoms vibrate harmonically on a rigid slab, with imaginary modes and those under 50 cm⁻¹ raised to that, which understates the entropy of what is loosely bound. They leave out the layer's own vibrations and the entropy of its arrangements. The products apart have no energy here, so no rise to them is counted.", "°C": [200, 300, 400], "forward": {"rev-vdW-DF2_zero_point_change_to_the_top_eV": -0.02, "rev-vdW-DF2_prefactor_over_the_top_at_300_°C_per_s": "1.1e+13", "log10_rate_constant_per_s": {"rev-vdW-DF2": [12.9, 12.9, 13.0], "r²SCAN+rVV10": [12.7, 12.8, 12.9], "optB88-vdW": [12.9, 12.9, 13.0], "RPBE": [12.8, 12.9, 12.9], "range": [0.2, 0.1, 0.1], "range_without_RPBE": [0.2, 0.1, 0.1]}}, "from_the_gas": {"about": "Of an ideal gas that is trapped at every collision, and then either leaves or takes this step, on 15 sites a nm². It assumes a free way to where the path begins, which may be a ready hole in the layer, so the real chance may be orders of magnitude lower.", "collisions_per_site_and_s_at_10_Pa": [8600.0, 7800.0, 7200.0], "log10_chance_per_collision_if_the_way_in_is_free": {"rev-vdW-DF2": [0.0, 0.0, 0.0], "r²SCAN+rVV10": [0.0, 0.0, 0.0], "optB88-vdW": [0.0, 0.0, 0.0], "RPBE": [-8.6, -8.0, -7.5], "range": [8.6, 8.0, 7.5], "range_without_RPBE": [0.0, 0.0, 0.0]}}}, "in_rev-vdW-DF2": {"apart": {"AlH3(N(CH3)3)*": "Al to 2 Al and 2 Ti; H to 1 Al and 1 Ti; H to 1 Al; H to 1 Ti"}, "along_the_path": {"before": {"eV_against_the_top_on_the_structures_mesh": -0.03, "parting_Al1–H15_Å": 1.95, "bonded": "Al to 2 Al and 2 Ti; H to 1 Al and 1 Ti; H to 1 Al; H to 1 Ti"}, "top": {"eV_against_the_top_on_the_structures_mesh": 0.0, "parting_Al1–H15_Å": 2.34, "bonded": "Al to 2 Al and 2 Ti; H to 1 Al and 1 Ti; H to 1 Al; H to 1 Ti"}, "after": {"eV_against_the_top_on_the_structures_mesh": -0.26, "parting_Al1–H15_Å": 3.19, "bonded": "Al to 2 Al and 2 Ti; H to 1 Al and 2 Ti; H to 1 Al; H to 1 Ti"}}, "at_the_top": {"bonds_to_the_slab_Å": {"Al1–Al(s)": [2.57, 2.69], "Al1–Ti(s)": [2.65, 2.71], "H15–Al(s)": [1.85], "H15–Ti(s)": [1.86], "H16–Al(s)": [1.77], "H17–Ti(s)": [1.89]}, "own_bonds_Å": {"Al1–N6": 2.1, "C2–N6": 1.48, "N6–C7": 1.48, "N6–C11": 1.49, "Al1–H16": 1.81, "Al1–H17": 1.81}, "bader_charge_e": -1.48, "bader_charges_e": {"Al1": 0.9, "C2": 0.28, "N6": -1.13, "C7": 0.28, "C11": 0.28}, "work_function_eV": {"the_layer_alone": 3.38, "with_it": 2.82}, "wavenumbers_cm-1": "414i 74 88 111 129 131 194 225 244 290 301 304 355 386 415 445 489 605 803 858 979 983 985 1037 1050 1079 1082 1207 1213 1228 1229 1318 1370 1384 1387 1418 1424 1425 1434 1442 1450 1460 2917 2921 2930 2997 3008 3024 3045 3046 3071", "to_the_nearest_spectators_Å": ["H13–H(l) 1.96", "H3–H(l) 2.09", "H5–H(l) 2.33"], "structure_Å": "Al1 0.00 0.00 0.83; C2 0.23 -1.31 3.40; H3 -0.81 -1.60 3.22; H4 0.44 -1.35 4.48; H5 0.90 -2.01 2.87; N6 0.44 0.06 2.88; C7 1.85 0.46 3.13; H8 2.05 0.47 4.22; H9 2.52 -0.26 2.64; H10 2.03 1.45 2.71; C11 -0.49 0.98 3.59; H12 -0.23 1.01 4.66; H13 -0.41 1.99 3.16; H14 -1.51 0.62 3.47; H15 -0.44 -2.20 0.15; H16 -1.71 -0.07 1.42; H17 -0.22 1.74 0.40; Ti(s) 0.02 -1.42 -1.48; Ti(s) 0.06 1.37 -1.44; Al(s) 2.41 -0.04 -0.36; Al(s) -2.33 -0.02 -0.24; Al(s) -2.14 -2.82 -0.22; H(l) 0.98 3.32 2.79; H(l) -0.76 -3.66 2.86; H(l) 2.43 -3.68 2.33"}}, "notes": ["In RPBE the reactant lies above the free molecule at this structure, so barriers and rates from that state mean little there."], "doubts": ["Some of these results are doubtful; see the notes after them."], "notes_on_the_results": {"doubts": ["In rev-vdW-DF2 1 of 8 starts of AlH3(N(CH3)3)* didn't stay as they were. The lowest of those became AlH2(N(CH3)3)* + H*, 0.43 eV above the given state, which may be short-lived."]}, "run_times": ["a search for a fragment's layers with the learned potential PET-MAD (192 atoms): 5,707 s on 16 vCPUs (AMD EPYC).", "anneals by molecular dynamics, and relaxations with a learned potential, and not DFT (129 atoms): 104 s on one shared H100.", "relaxations with a learned potential, and not DFT (129 atoms): 1 s on one shared H100.", "rev-vdW-DF2 relaxation of a slab in our DFT code, 5 runs (129 atoms): 110 to 192 s each on 16 vCPUs (AMD EPYC).", "rev-vdW-DF2 single point on a slab in our DFT code, with a search for lower electronic states, 3 runs (129 to 146 atoms): 36 to 458 s each on 16 vCPUs (AMD EPYC).", "a search for a fragment's poses with the learned potential PET-MAD (101 atoms): 606 s on 16 vCPUs (AMD EPYC).", "a search for a step's saddles with the learned potential PET-MAD, 2 runs (101 to 146 atoms): 1,276 to 1,998 s each on 16 vCPUs (AMD EPYC).", "a search for a fragment's poses among spectators with the learned potential PET-MAD (146 atoms): 2,076 s on 16 vCPUs (AMD EPYC).", "rev-vdW-DF2 search for a saddle and its ends in our DFT code, with the learned potential PET-MAD choosing the steps (146 atoms): 1,743 s on 16 vCPUs (Intel Xeon).", "r²SCAN+rVV10 single point on a slab in our DFT code, with a search for lower electronic states, 2 runs (129 to 146 atoms): 217 to 287 s each on 16 vCPUs (AMD EPYC).", "optB88-vdW single point on a slab in our DFT code, with a search for lower electronic states, 2 runs (129 to 146 atoms): 89 to 118 s each on 16 vCPUs (AMD EPYC, Intel Xeon).", "RPBE single point on a slab in our DFT code, with a search for lower electronic states, 2 runs (129 to 146 atoms): 52 to 57 s each on 16 vCPUs (AMD EPYC).", "rev-vdW-DF2 force constants of an adsorbate by finite differences in our DFT code, 3 runs (146 atoms): 603 to 1,264 s each on 16 vCPUs (AMD EPYC, Intel Xeon)."]}